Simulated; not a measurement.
{"series": "Li in the voids of amorphous mononitrides", "what_changes": "the metal", "about": "These values are gathered from the members' own records, and the series may have further members that aren't given here. A pair of members is compared in the methods that have both. The methods disagree on it if two put it in opposite orders, each by more than any stated margin, and it's otherwise too close to tell if one is within that margin. Signs are counted likewise. A percentage is null where the mean size is within the margin. Agreement between methods doesn't show that they're right.", "quantities": [{"quantity": "the mean solution energy of an extra atom that was put into a void, against its element, in eV", "methods_and_checks": ["Plane-wave PAW DFT, on paths that a learned potential proposed, in cells of 100 to 120 atoms that learned potentials quenched. The other methods are single points on them, and PBEsol's and RPBE's are scaled to their own volumes. This missed its check. It rests on three loose measurements of Cu's activation energy, with a mark of 25% on average. The last probably includes the energy of solution, and our mean top over the element is 58% under it. We found no value that we could use for amorphous Ta–N, Ta–Si–N, Ti–Si–N, W–N or a carbide. In 32 scored cases in metallic glasses the same barrier was on average 53% off, and too low in all. So these single hops' barriers and rates shouldn't be taken for those of long-range diffusion. No solution energy was checked. Sites differ, so in nitrides and carbides a case's mean solution energy has a standard error of about 0.24 eV (34% of its typical size), and its mean barrier one of 0.23 eV (18%). In other hosts those are 0.16 eV (26%) and 0.18 eV (16%)."], "members": [{"member": "amorphous TiN", "note": "Its record has doubts on 3 of 4 places.", "PBEsol": -0.63, "RPBE": -0.33}, {"member": "amorphous VN"}, {"member": "amorphous NbN", "note": "Its record has doubts on 2 of 6 places.", "PBEsol": -0.75, "RPBE": -0.56}, {"member": "amorphous MoN", "note": "Its record has doubts on 1 of 6 places.", "r²SCAN": -0.93, "PBEsol": -1.01, "RPBE": -0.73}, {"member": "amorphous TaN", "note": "Its record has doubts on 5 of 6 places.", "r²SCAN": -0.72, "PBEsol": -0.81, "RPBE": -0.56}, {"member": "amorphous WN", "PBEsol": -1.25, "RPBE": -0.97}]}, {"quantity": "the mean barrier of the lowest single hop that was found from where it came to rest, in eV", "methods_and_checks": ["Plane-wave PAW DFT, on paths that a learned potential proposed, in cells of 100 to 120 atoms that learned potentials quenched. The other methods are single points on them, and PBEsol's and RPBE's are scaled to their own volumes. This missed its check. It rests on three loose measurements of Cu's activation energy, with a mark of 25% on average. The last probably includes the energy of solution, and our mean top over the element is 58% under it. We found no value that we could use for amorphous Ta–N, Ta–Si–N, Ti–Si–N, W–N or a carbide. In 32 scored cases in metallic glasses the same barrier was on average 53% off, and too low in all. So these single hops' barriers and rates shouldn't be taken for those of long-range diffusion. No solution energy was checked. Sites differ, so in nitrides and carbides a case's mean solution energy has a standard error of about 0.24 eV (34% of its typical size), and its mean barrier one of 0.23 eV (18%). In other hosts those are 0.16 eV (26%) and 0.18 eV (16%)."], "members": [{"member": "amorphous TiN", "note": "Its record has doubts on 3 of 4 places.", "r²SCAN": 1.07, "PBEsol": 1.06, "RPBE": 0.99}, {"member": "amorphous VN"}, {"member": "amorphous NbN", "note": "Its record has doubts on 2 of 6 places.", "r²SCAN": 1.28, "PBEsol": 1.2, "RPBE": 1.22}, {"member": "amorphous MoN", "note": "Its record has doubts on 1 of 6 places.", "r²SCAN": 1.02, "PBEsol": 1.02, "RPBE": 0.88}, {"member": "amorphous TaN", "note": "Its record has doubts on 5 of 6 places.", "PBEsol": 1.48, "RPBE": 1.38}, {"member": "amorphous WN", "r²SCAN": 1.28, "PBEsol": 1.34, "RPBE": 1.1}]}, {"quantity": "the mean energy at that hop's top, against the guest's element, in eV", "methods_and_checks": ["Plane-wave PAW DFT, on paths that a learned potential proposed, in cells of 100 to 120 atoms that learned potentials quenched. The other methods are single points on them, and PBEsol's and RPBE's are scaled to their own volumes. This missed its check. It rests on three loose measurements of Cu's activation energy, with a mark of 25% on average. The last probably includes the energy of solution, and our mean top over the element is 58% under it. We found no value that we could use for amorphous Ta–N, Ta–Si–N, Ti–Si–N, W–N or a carbide. In 32 scored cases in metallic glasses the same barrier was on average 53% off, and too low in all. So these single hops' barriers and rates shouldn't be taken for those of long-range diffusion. No solution energy was checked. Sites differ, so in nitrides and carbides a case's mean solution energy has a standard error of about 0.24 eV (34% of its typical size), and its mean barrier one of 0.23 eV (18%). In other hosts those are 0.16 eV (26%) and 0.18 eV (16%)."]}]}